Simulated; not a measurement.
{"formula": "In4SeS5", "space_group": "Pmmn", "property": "spin–orbit splittings at the band edges", "method": {"name": "r²SCAN with spin–orbit coupling", "program": "dft", "known_error": "In our tests on 11 semiconductors with no atom heavier than tellurium, r²SCAN's split-off energies were typically 5% under the measured ones (in Carrier and Wei, arXiv:cond-mat/0403409), while its gaps are usually too narrow, and its spin splittings have had only one test against measurement (Sakano et al., arXiv:1205.3005)."}, "notes": ["The bands, and so the gap, were made self-consistent with spin–orbit coupling, with no atom moved.", "The crystal has an inversion, which with time reversal keeps every level twofold, so no band's spins are split."], "caution": "The crystal's structure or ground state is in some doubt; see the notes after the results.", "values": {"r²SCAN_gap_without_the_coupling_eV": 0.82, "r²SCAN_gap_with_the_coupling_eV": 0.82, "valence_top_at": "Γ", "conduction_bottom_at": "Γ", "valence_spin_splitting_meV": 0, "valence_spin_splitting_coefficient_α_eV_Å": 0, "conduction_spin_splitting_meV": 0, "conduction_spin_splitting_coefficient_α_eV_Å": 0}, "structure": {"origin_choice": 2, "cell": {"a": 7.76, "b": 10.235, "c": 6.12}, "sites": [["In", "4e", 0.25, 0.5095, 0.0135], ["In", "4f", 0.0015, 0.25, 0.5058], ["Se", "2a", 0.25, 0.25, 0.7854], ["S", "2b", 0.25, 0.75, 0.2382], ["S", "8g", 0.004, 0.5639, 0.7522]], "relaxed_in": "r²SCAN+rVV10", "starting_structure": "a calculated one from the Alexandria database"}, "ground_state": {"method": "r²SCAN+rVV10", "program": "dft", "energy_above_hull_meV_per_atom": 69, "magnetic_order": "none"}, "notes_on_the_results": {"notes": ["Without the coupling, neither edge is a threefold level that lies clear of the other bands, so no split-off energy is given.", "The remaining notes are on the crystal's structure and ground state.", "At its size, the gap in r²SCAN+rVV10 is typically 20 to 40% too narrow, by our tests, and can be under half the real one."]}, "run_times": {"this_property": ["r²SCAN single point, 2 runs (20 atoms): 10 s (24 k-points) and 25 s (72 k-points) on 4 vCPUs (Intel Xeon).", "r²SCAN single point with band energies, 2 runs (20 atoms, 48 k-points): 35 s (bands at 72 k-points) and 35 s (bands at 4 k-points) on 4 vCPUs.", "r²SCAN+SOC single point with band energies (20 atoms, 36 k-points, with a search for the band edges over many further k-points): 30 s on 16 vCPUs (AMD EPYC).", "Together these used 15 vCPU-minutes."]}}